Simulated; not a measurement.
{"formula": "Li4Ga3Si3O12Br", "space_group": "P-43n", "property": "effective masses", "method": {"name": "r²SCAN without spin–orbit coupling or phonons, as the bare bands' conductivity masses, averaged over each edge's carriers at 300 K", "program": "The DFT code and BoltzTraP2 26.3.1", "known_error": "We have no test on bands as narrow as its holes', whose masses depend strongly on the functional, and whose real carriers often hop as small polarons, while in our tests the electrons' masses of 12 semiconductors were 8% off HSE06's."}, "notes": ["The distance to the next band is the least at one k-point, among the states within 0.1 eV of the edge.", "The remaining notes are on the crystal's structure and ground state.", "The gap in r²SCAN is typically 20 to 30% too narrow, by our tests."], "values": {"electron_mass_mₑ": 0.5, "electron_density_of_states_mass_mₑ": 0.49, "effective_density_of_conduction_states_at_300_K_per_cm3": 8.7e+18, "conduction_bottom_at": "Γ", "distance_to_the_next_conduction_band_eV": 1.65, "hole_mass_mₑ": 36, "hole_density_of_states_mass_mₑ": 35, "effective_density_of_valence_states_at_300_K_per_cm3": 5.1e+21, "valence_top_at": "M", "distance_to_the_next_valence_band_eV": 0.0}, "structure": {"cell": {"a": 8.551}, "sites": [["Li", "8e", 0.1785, 0.1785, 0.1785], ["Ga", "6c", 0.25, 0.5, 0], ["Si", "6d", 0.25, 0, 0.5], ["O", "24i", 0.0967, 0.3725, 0.6464], ["Br", "2a", 0, 0, 0]], "relaxed_in": "r²SCAN", "starting_structure": "a calculated one from the Materials Project"}, "ground_state": {"method": "r²SCAN", "program": "dft", "energy_above_hull_meV_per_atom": 0, "magnetic_order": "none"}, "notes_on_the_results": {"notes": ["The valence band comes within 0.02 eV of its top at Γ too.", "The interpolation failed our checks on a uniform k-mesh of 125 points, so these masses are from one of 256, with any finer points near the band edges."]}, "run_times": {"this_property": ["r²SCAN single point with band energies, 11 runs (46 atoms, 3×3×3 k-mesh): from 15 s (bands at 10 k-points) to 3.0 min (bands at 320 k-points) on 16 vCPUs (AMD EPYC), summing to 15 min.", "BoltzTraP2, band interpolation and Boltzmann transport, 2 runs (46 atoms, 7 bands): 3 s (52 irreducible k-points) and 4 s (164 irreducible k-points) on 4 vCPUs (Intel Xeon).", "Together these used 4.1 vCPU-hours."]}}